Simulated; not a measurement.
{"formula": "La2Rh3IrGe4", "space_group": "P-4m2", "property": "surface energy and work function", "of": {"face": "(1 0 0)", "terminations": ["LaRhIrGe2, with LaRh2Ge2 at 2.09 Å beneath it as cut", "LaRh2Ge2, with LaRhIrGe2 at 2.10 Å beneath it as cut"]}, "method": {"name": "r²SCAN on a slab", "program": "dft", "known_error": "In our r²SCAN tests, work functions were 0.2 eV too low on average and up to 0.7 (37 faces of 16 crystals), and five elements' mean surface energies within 21% of measurement; compounds' are untested."}, "notes": ["The surface stress is rough: in our test on one face of a metal, it went from 0.8 to 1.9 N/m with the mesh and the thickness.", "The cut breaks 17.9 La–Ge (3.25 to 3.27 Å), 6.7 La–Rh (3.38 to 3.40 Å), 6.7 Rh–Ge (2.46 to 2.47 Å), 4.5 Rh–Ir (2.96 Å), 4.5 Rh–Rh (2.96 Å), 2.2 Ir–Ge (2.47 Å) and 2.2 La–Ir (3.38 Å) bonds per nm², for the two new faces together.", "The slab's two sides differ, so its energy and stress are their means, and any pair of numbers is in the order of the terminations.", "The slab is bare and stoichiometric. A learned potential (PET-OMat) chose its cut and starting positions, from which r²SCAN relaxed it, with its middle held. A reconstruction may have been missed, and no other thickness was tried.", "The values leave out spin–orbit coupling."], "structure": {"cell": {"a": 4.191, "c": 10.647}, "sites": [["La", "2g", 0, 0.5, 0.2512], ["Rh", "1a", 0, 0, 0], ["Rh", "1b", 0.5, 0.5, 0], ["Rh", "1c", 0.5, 0.5, 0.5], ["Ir", "1d", 0, 0, 0.5], ["Ge", "2g", 0, 0.5, 0.6226], ["Ge", "2g", 0, 0.5, 0.879]], "relaxed_in": "r²SCAN", "starting_structure": "a calculated one from the Materials Project", "slab": {"atoms": 30, "thickness_A": 12.6, "surface_cell": {"a": 4.19, "b": 10.65, "gamma": 90.0}}}, "values": {"mean_surface_energy_J_per_m2": 1.48, "work_function_eV": [4.09, 3.96], "mean_tensile_surface_stress_averaged_over_directions_N_per_m": 1.7, "outer_atoms_move_out_from_slab_middle_A": [{"Ge": {"least": 0.23, "greatest": 0.33}, "Rh": -0.15, "Ir": -0.13, "La": 0.17}, {"Rh": -0.17, "Ge": 0.2, "La": 0.06}]}, "ground_state": {"method": "r²SCAN", "program": "dft", "energy_above_hull_meV_per_atom": 0, "magnetic_order": "none"}, "run_times": {"this_property": ["The learned potential PET-OMat, first guess at the structure, which DFT may not use (10 atoms): 14 s on 4 vCPUs (AMD EPYC).", "The learned potential PET-OMat, screening and relaxations of candidate slabs, 3 runs (at most 112 atoms): from 31 s (1 face) to 3.0 min (13 faces) on 16 vCPUs, summing to 4.5 min.", "r²SCAN relaxation in a fixed cell, 5 runs (cell with vacuum): from 19 s (10 atoms, 81 k-points, 4 steps) to 3.4 min (30 atoms, 36 k-points, 7 steps) on 16 vCPUs (Intel Xeon), summing to 9.2 min.", "r²SCAN single point (10 atoms, 169 k-points, cell with vacuum): 63 s on 4 vCPUs (Intel Xeon).", "r²SCAN single point, 8 runs: from 23 s (10 atoms, 1,183 k-points) to 2.5 min (30 atoms, 65 k-points, cell with vacuum) on 16 vCPUs (Intel Xeon), summing to 9.0 min.", "Together these used 6.2 vCPU-hours.", "These runs were for 5 cuts of its faces together."]}}